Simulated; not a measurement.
{"reaction": "BMe3(SMe2) → BMe3 + Me2S", "what": "Loss of SMe2 from (dimethyl sulfide)trimethylboron as a neutral molecule, in the gas", "ligands": {"Me": "methyl", "SMe2": "dimethyl sulfide"}, "about": "Each species is calculated as one uncharged molecule in vacuum, in its lowest form found, whatever its form in a real solid, liquid or vapour. Molecules are chosen to fill series, and some have never been made.", "series": ["Loss of SMe2 from MMe3(SMe2) as a neutral molecule, in the gas", "Loss of L from BMe3L as a neutral molecule, in the gas", "Loss of SMe2 from B(SMe2)Z3 as a neutral molecule, in the gas"], "method": {"program": "The DFT code, in Gaussian basis sets, with all electrons and scalar relativity (X2C).", "structures": "Shapes, conformers and spins were searched with the learned potential OrbMol-v2. The lowest few of each spin were then relaxed in PBE0-D3(BJ), which also gave the harmonic vibrations. That used x2c-TZVPPall on C and H, and the energies' basis on other atoms.", "energies": "Single points on those structures, each with a search for lower electronic states, in x2c-TZVPPall (quadruple zeta from K on) with added diffuse functions, and with no counterpoise correction. Open shells are unrestricted, and so is a singlet where that lowers it. Each species has the spin that is lowest in ωB97M-V, which is the main method. ωB97M(2) is a double hybrid.", "CCSD(T)": "On restricted Hartree–Fock orbitals, in x2c-TZVPPall, plus MP2's change on going to x2c-QZVPPall with added diffuse functions. Hf to Hg instead have cc-pwCVTZ-PP and cc-pwCVQZ-PP, with core potentials. The valence is correlated, with any shells just under it, and the rest is frozen. It isn't extrapolated to a complete basis.", "thermal_terms": "An ideal gas at 1 bar, of rigid rotors with PBE0-D3(BJ)'s unscaled harmonic vibrations. The entropy of modes under about 100 cm⁻¹ is damped by Grimme's formula. Only one conformer counts, so entropies and free energies of floppy molecules are rough. All the methods share these terms, and the spin–orbit shift.", "charges_and_bond_orders": "Intrinsic charges and spin populations come from the DFT code's own form of intrinsic atomic orbitals, and bond orders are Wiberg–Mayer indices in similar orbitals.", "spin_orbit_coupling": "Only degenerate radicals' first-order lowering is counted, from their PBE0 orbitals, or for a free atom from the DFT code's built-in PBE atom."}, "check_against_measurements": "On 25 measured binding enthalpies of neutral ligands (mostly CO on transition metals, and amines and ethers on group 13), ωB97M-V is off by a mean of 13 kJ/mol (12%), and misses the marks that were set beforehand. Its changes between like molecules are 52% off, and 23 of the 27 clear ones have the right sign. The other methods' mean errors are PBE0-D3(BJ) 14% (a miss), r²SCAN-D4 17% (a miss), ωB97M(2) 27% (a miss), CCSD(T) 9.9% on 18. CCSD(T)'s leaves out 2 cases with a free Cu atom or opposed spins, withheld by a rule made after this check showed that such values can be far off.", "check_of_the_search": "Of 139 random reactions that were searched again, with 2.5 times the effort and other random starts, 0 of 263 species and 2 of 32 saddles came out over 4 kJ/mol lower. The largest fall in a barrier was 41 kJ/mol (13%). The reaction enthalpies moved by a mean of 0.1 kJ/mol (0.04%). That leaves out 1 whose repeat hadn't ended.", "products_less_reactants": {"enthalpy_at_298_K_kJ_per_mol": {"ωB97M-V": 30.3, "PBE0-D3(BJ)": 40.1, "r²SCAN-D4": 35.3, "ωB97M(2)": 33.8, "CCSD(T)": 35.5}, "agreement": "The 5 values agree on its sign. They span 10 kJ/mol, or 33% of ωB97M-V's.", "its_parts_kJ_per_mol": {"ωB97M-V electronic energy": 38.1, "spin–orbit shift": 0.0, "PBE0-D3(BJ) zero-point energy": -11.0, "heating to 298 K": 3.1}, "PBE0-D3(BJ)_entropy_at_298_K_J_per_mol_K": 180, "ωB97M-V_Gibbs_energy_at_1_bar_kJ_per_mol": {"298 K": -24, "500 K": -58, "700 K": -91}, "D3(BJ)_dispersion's_part_of_PBE0's_value_kJ_per_mol": 20.5}, "the_broken_bond_in_PBE0-D3(BJ)": {"ligand": "SMe2", "distances_Å": {"B–S": 2.051}, "bond_order": 0.68, "relaxed_force_constant_N_per_m": 61, "ligand's_intrinsic_charge_e": 0.48, "ligand's_Bader_charge_e": 0.12, "electronic_energy_to_part_the_unrelaxed_fragments_kJ_per_mol": 106, "their_relaxation_afterwards_kJ_per_mol": {"the rest": -58, "the ligand": -1}}, "ceilings_on_the_rate": {"method": "A rough ceiling, as no path was searched: the equilibrium constant, times the rate at which the two products would rejoin if every collision of hard spheres 5 Å across did so, and at most kT/h. A barrier to rejoining, a change of spin or the need to line up makes the real rate lower, perhaps by powers of ten. It's the forward rate alone, in the high-pressure limit, so a small molecule at a reactor's pressure can be far slower, and a surface far faster. The rates aren't checked against measurements, and an error of 10 kJ/mol changes one 8-fold at 300 °C. The methods share their entropies, whose error can be tenfold too, and isn't in the spread.", "200 °C": "In every method it's at the cap that kT/h sets, 10^13.0 per s, so the energies don't limit it.", "300 °C": "In every method it's at the cap that kT/h sets, 10^13.1 per s, so the energies don't limit it.", "400 °C": "In every method it's at the cap that kT/h sets, 10^13.1 per s, so the energies don't limit it."}, "species": [{"species": "BMe3(SMe2)", "name": "(dimethyl sulfide)trimethylboron", "formula": "C5H15BS", "spin": "singlet", "starts_relaxed": {"by the learned potential": 40, "by DFT, until clearly higher": 2}, "in_PBE0-D3(BJ)": {"bonds_to_the_centre": [{"ligand": "Me", "count": 3, "distances_Å": {"B–C": 1.613}, "bond_order": 0.97, "relaxed_force_constant_N_per_m": 306, "ligand's_intrinsic_charge_e": -0.19}, {"ligand": "SMe2", "count": 1, "distances_Å": {"B–S": 2.051}, "bond_order": 0.68, "relaxed_force_constant_N_per_m": 61, "ligand's_intrinsic_charge_e": 0.48}], "angles_degrees": {"C–B–C": [114, 115], "C–B–S": [102, 108]}, "centre's_charge_e": {"intrinsic": 0.09, "Bader": 1.88}, "dipole_moment_D": 4.07, "highest_filled_level_eV": -7.43, "orbital_gap_eV": 7.07, "zero_point_energy_kJ_per_mol": 505.2, "entropy_at_298_K_J_per_mol_K": 425, "strongest_harmonic_infrared_bands_[cm⁻¹,km/mol]": [[976, 158], [1315, 81], [3014, 80], [3084, 161], [3088, 62]], "atoms_Å": "B 0.000 0.000 0.000; C 1.143 -0.158 -1.127; H 1.732 0.749 -1.302; H 1.841 -0.980 -0.939; H 0.648 -0.385 -2.079; C -0.923 1.307 -0.160; H -1.515 1.183 -1.074; H -0.369 2.243 -0.291; H -1.649 1.454 0.646; C -0.810 -1.361 0.305; H -1.555 -1.273 1.103; H -0.168 -2.216 0.539; H -1.367 -1.632 -0.599; C 1.929 1.802 1.557; S 1.119 0.213 1.706; C -0.053 0.581 3.008; H 1.197 2.577 1.337; H 2.466 2.028 2.477; H 2.636 1.722 0.733; H -0.662 -0.309 3.149; H 0.481 0.806 3.930; H -0.688 1.416 2.717"}}, {"species": "BMe3", "name": "trimethylborane", "formula": "C3H9B", "spin": "singlet", "starts_relaxed": {"by the learned potential": 16, "by DFT, until clearly higher": 1}, "in_PBE0-D3(BJ)": {"bonds_to_the_centre": [{"ligand": "Me", "count": 3, "distances_Å": {"B–C": 1.568}, "bond_order": 1.03, "relaxed_force_constant_N_per_m": 368, "ligand's_intrinsic_charge_e": -0.14}], "angles_degrees": {"C–B–C": [120]}, "centre's_charge_e": {"intrinsic": 0.41, "Bader": 2.01}, "dipole_moment_D": 0.0, "highest_filled_level_eV": -8.5, "orbital_gap_eV": 8.29, "zero_point_energy_kJ_per_mol": 295.4, "entropy_at_298_K_J_per_mol_K": 322, "strongest_harmonic_infrared_bands_[cm⁻¹,km/mol]": [[985, 27], [1180, 108], [1324, 262], [3081, 29], [3124, 89]], "atoms_Å": "B 0.000 0.000 0.000; C 1.081 -0.205 -1.118; H 1.787 0.635 -1.079; H 0.628 -0.141 -2.113; H 1.655 -1.131 -1.052; C -0.105 -1.022 1.185; H 0.853 -1.059 1.718; H -0.892 -0.817 1.913; H -0.245 -2.036 0.796; C -0.974 1.227 -0.068; H -1.012 1.754 0.891; H -1.993 0.848 -0.220; H -0.764 1.949 -0.860"}}, {"species": "Me2S", "name": "dimethyl sulfide", "formula": "C2H6S", "smiles": "CSC", "spin": "singlet"}], "run_times": ["search over shapes, conformers and spins, with the learned potential OrbMol-v2, 3 runs (9 to 22 atoms): 14 to 82 s each on 4 vCPUs (AMD EPYC).", "PBE0-D3(BJ) relaxations and vibrations, in the DFT code (22 atoms): 198 s on 8 vCPUs (AMD EPYC).", "single points in four functionals, with PBE0's charges and bond orders, in the DFT code (22 atoms): 102 s on 8 vCPUs (AMD EPYC).", "PBE0-D3(BJ) relaxations and vibrations, in the DFT code, 2 runs (9 to 13 atoms): 12 to 20 s each on 4 vCPUs (AMD EPYC).", "single points in four functionals, with PBE0's charges and bond orders, in the DFT code, 2 runs (9 to 13 atoms): 29 to 42 s each on 4 vCPUs (AMD EPYC).", "CCSD(T) in a triple-zeta basis, and MP2 in a quadruple-zeta one, in the DFT code (22 atoms): 366 s on 16 vCPUs (Intel Xeon).", "CCSD(T) in a triple-zeta basis, and MP2 in a quadruple-zeta one, in the DFT code, 2 runs (9 to 13 atoms): 10 to 21 s each on 8 vCPUs (AMD EPYC).", "PBE0-D3(BJ) single points of the two unrelaxed fragments, in the DFT code (13 atoms): 12 s on 4 vCPUs (AMD EPYC)."]}